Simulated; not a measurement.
{"step": "SiO* → O* + Si*", "covered_by": "O*, 12 in the cell, or 10.7 a nm²", "face": "Mo(110)", "about": "Part of a network of reactions for the thermal atomic layer deposition of Mo on itself. The slab was cut from the crystal at rev-vdW-DF2's lattice (a = 3.149 Å), and is 6.7 Å thick, with its lowest 50% of atoms held. In rev-vdW-DF2's tests of this slab with Cl, CO and an adatom, a finer k-mesh than the energies' moved an energy of adsorption by up to 0.03 eV (1.5%), a wider cell (where the site was the same) by 0.02 eV (0.8%), and more held layers by 0.02 eV (0.9%), where the percentages are of those energies' mean size. ", "method": "Plane-wave PAW DFT in our DFT code. rev-vdW-DF2 made the structures and vibrations, from starts that learned potentials proposed, and r²SCAN+rVV10, optB88-vdW and RPBE are single points on those structures. optB88-vdW is close kin to rev-vdW-DF2, so their agreement shows little. RPBE has no dispersion, so it binds large fragments too weakly, to the slab and to each other. A star marks what is adsorbed. Energies are electronic, with no zero-point energy unless they say so. PET-MAD ran with D3 dispersion. The slab is Mo64, with its lowest 32 atoms held, in a cell of 1.12 nm² by 22.5 Å, with a dipole correction. Its k-mesh is 2×2 shifted for structures and 3×3 for energies, which are extrapolated from a Gaussian smearing of 0.2 eV. Each energy had a search for lower electronic states. rev-vdW-DF2's also tested for a magnet, and the other methods have spin only where it found one. In a bond or a structure the slab's atoms are marked (s) and the layer's (l), and z is from the slab's highest atom under the layer alone. Atoms count as bonded within 1.22 times the sum of their covalent radii plus 0.1 Å, and hollows of different stacking aren't told apart. Wavenumbers are with the slab held still, so by the reduced mass the stretch of a bond to one of its atoms is too low, by up to about half where that atom is much the lighter. The layer is held still too, so the stretch of a heavy atom's bond to one of its light atoms can be several times too low. The layer's copies are spectators, and whatever the equation names is added to them. Every structure has that same count, which stay whole on the slab but are arranged anew, and its energy is taken against the layer alone, as its own search arranged it, which needn't be the lowest way. What is added can squeeze the spectators into the rest of a small cell, which can cost more than on a wide face at this coverage. Only a metal atom that is added, bare or in a complex, may bond to spectators, and not if one of its ligands is their like. Any other bond to one counts as another species, and so as another step. Whether such a layer would form, or last at a process's temperature, isn't tested here. Each reactant and product is at its lowest found, in a cell of its own with the whole layer.", "the_layer_alone_in_rev-vdW-DF2": {"copies_by_their_bonds": {"O to 3 Mo": 11, "O to 4 Mo": 1}}, "search": "The learned potential PET-MAD began 18 scans and 40 guesses with the bonds half made, tried tops in 80 further arrangements of the spectators, and refined the lowest. DFT tried 2 of its lowest paths, and a lower one may exist. Moves between sites, of the spectators too, are taken to be faster than the step.", "known_errors": ["Against 15 barriers of small molecules on Ru, Rh, Ir and NiAl, derived from measurements (three are those of functionals that match molecular beams, one of them RPBE), the mean absolute error was 0.41 eV (46% of the mean size) in rev-vdW-DF2, 0.50 (55%) in r²SCAN+rVV10, 0.35 (39%) in optB88-vdW and 0.16 (18%) in RPBE. On average rev-vdW-DF2 put the 7 from the gas 0.56 eV (77%) too low, the 5 splittings on the surface 0.29 eV (31%) too low and the 3 recombinations 0.28 eV (22%) too high. In rev-vdW-DF2, 29 differences between them of over 0.2 eV (0.87 on average) were 58% off, and 86% had the right sign. So rev-vdW-DF2 missed our pass mark (0.2 eV and 25%, with differences under 50% off and 85% right in sign). RPBE met it. Trends between faces are barely tested. No measured case had a halogen, a precursor or a large ligand, or was on Mo or a silicide.", "No measured case had B, Si, P, a bare cluster or a C–C scission, and the error in an energy of formation grows with each atom.", "That check is of clean faces. Among spectators only two values were checked, water's binding among O on Ru and CO's barrier to burning among O on Rh (with 0.44 of a layer, against the measured 0.5), and the mean absolute error was 0.18 eV (20% of the mean size) in rev-vdW-DF2, 0.33 (37%) in r²SCAN+rVV10, 0.18 (21%) in optB88-vdW and 0.27 (30%) in RPBE. These are too few for a pass.", "A lower arrangement may exist. A fragment that is no step's reactant has seldom had such a start.", "Of 161 random states and tops on covered faces, a search twice as long from another seed found one lower by over 0.1 eV for 29 (18%), by 1.12 eV at most, and only a higher one for 25. It found one for 1 of the 2 that had none.", "In 14 random cases with no spin in the narrower cells, VASP's r²SCAN+rVV10 gave the saddles' heights over their two ends within 0.008 eV of this program's on average (1.0% of their mean size), and 0.04 eV at worst."], "outcome": "The top is a saddle that was converged on DFT's forces, with a negative curvature along its mode. DFT relaxations from its two sides gave the structures before and after it. Those could stop at 0.05 eV/Å, so either may be a shelf and no true minimum.", "top_above_the_reactants_eV": {"covered": {"rev-vdW-DF2": 0.7, "r²SCAN+rVV10": 0.74, "optB88-vdW": 0.76, "RPBE": 0.82, "range": "0.12 eV, 16% of their mean size (0.06 eV without RPBE)"}, "clean": {"rev-vdW-DF2": 0.08, "r²SCAN+rVV10": 0.11, "optB88-vdW": 0.09, "RPBE": 0.13}}, "top_above_the_free_molecule_eV": {"covered": {"r²SCAN+rVV10": -2.43, "optB88-vdW": -1.89, "RPBE": -1.15, "signs": "agree"}, "clean": {"rev-vdW-DF2": -3.26, "r²SCAN+rVV10": -3.68, "optB88-vdW": -3.16, "RPBE": -2.57}}, "top_above_the_products_eV": {"covered": {"rev-vdW-DF2": 1.04, "r²SCAN+rVV10": 1.15, "optB88-vdW": 1.02, "RPBE": 1.2, "range": "0.18 eV, 16% of their mean size (0.13 eV without RPBE)"}, "clean": {"rev-vdW-DF2": 1.02, "r²SCAN+rVV10": 1.18, "optB88-vdW": 1.03, "RPBE": 1.08}}, "reaction_energy_eV": {"covered": {"rev-vdW-DF2": -0.34, "r²SCAN+rVV10": -0.41, "optB88-vdW": -0.26, "RPBE": -0.38, "range": "0.15 eV, 43% of their mean size (0.15 eV without RPBE)", "signs": "agree"}, "clean": {"rev-vdW-DF2": -0.95, "r²SCAN+rVV10": -1.07, "optB88-vdW": -0.94, "RPBE": -0.95}}, "rise_of_the_top_from_the_clean_face_eV": {"r²SCAN+rVV10": 1.25, "optB88-vdW": 1.27, "RPBE": 1.42, "signs": "agree"}, "rates": {"about": "By transition-state theory, at kT/h over the highest in free energy of the top and the two sides, with no tunnelling, diffusion or count of equivalent paths. Where two fragments meet, a constant is per site, and is to be multiplied by both coverages. The adsorbate's atoms vibrate harmonically on a rigid slab, with imaginary modes and those under 50 cm⁻¹ raised to that, which understates the entropy of what is loosely bound. They leave out the layer's own vibrations and the entropy of its arrangements.", "°C": [200, 300, 400], "forward": {"rev-vdW-DF2_zero_point_change_to_the_top_eV": -0.02, "rev-vdW-DF2_prefactor_over_the_top_at_300_°C_per_s": "3.6e+12", "log10_rate_constant_per_s": {"rev-vdW-DF2": [5.2, 6.5, 7.5], "r²SCAN+rVV10": [4.9, 6.2, 7.2], "optB88-vdW": [4.6, 6.0, 7.0], "RPBE": [4.0, 5.5, 6.6], "range": [1.2, 1.0, 0.9], "range_without_RPBE": [0.6, 0.5, 0.5]}}, "backward": {"rev-vdW-DF2_zero_point_change_to_the_top_eV": -0.03, "rev-vdW-DF2_prefactor_over_the_top_at_300_°C_per_s": "7.3e+12", "log10_rate_constant_per_s": {"rev-vdW-DF2": [2.0, 3.9, 5.3], "r²SCAN+rVV10": [0.9, 3.0, 4.5], "optB88-vdW": [2.3, 4.2, 5.5], "RPBE": [0.4, 2.6, 4.1], "range": [1.9, 1.6, 1.4], "range_without_RPBE": [1.4, 1.2, 1.0]}}, "from_the_gas": {"about": "Of an ideal gas that is trapped at every collision, and then either leaves or takes this step, on 15 sites a nm². It assumes a free way to where the path begins, which may be a ready hole in the layer, so the real chance may be orders of magnitude lower.", "collisions_per_site_and_s_at_10_Pa": [12000.0, 11000.0, 10000.0], "log10_chance_per_collision_if_the_way_in_is_free": {"rev-vdW-DF2": [0.0, 0.0, 0.0], "r²SCAN+rVV10": [0.0, 0.0, 0.0], "optB88-vdW": [0.0, 0.0, 0.0], "RPBE": [0.0, 0.0, 0.0], "range": [0.0, 0.0, 0.0], "range_without_RPBE": [0.0, 0.0, 0.0]}}}, "in_rev-vdW-DF2": {"apart": {"SiO*": "O to 3 Mo; Si to 4 Mo", "O*": "O to 3 Mo", "Si*": "Si to 4 Mo"}, "along_the_path": {"before": {"eV_against_the_top_on_the_structures_mesh": -0.52, "parting_O1–Si2_Å": 1.74, "bonded": "O to 2 Mo; Si to 4 Mo"}, "top": {"eV_against_the_top_on_the_structures_mesh": 0.0, "parting_O1–Si2_Å": 2.89, "bonded": "O to 4 Mo; Si to 4 Mo"}, "after": {"eV_against_the_top_on_the_structures_mesh": -0.19, "parting_O1–Si2_Å": 3.05, "bonded": "O to 4 Mo; Si to 4 Mo"}}, "at_the_top": {"bonds_to_the_slab_Å": {"O1–Mo(s)": [1.96, 2.12, 2.17, 2.5], "Si2–Mo(s)": [2.46, 2.55, 2.59, 2.79]}, "bader_charge_e": -1.0, "bader_charges_e": {"O1": -1.05, "Si2": 0.05}, "work_function_eV": {"the_layer_alone": 5.94, "with_it": 6.13}, "wavenumbers_cm-1": "178 197 243 291 391 508", "to_the_nearest_spectators_Å": ["O1–O(l) 2.55", "O1–O(l) 3.09", "Si2–O(l) 3.22"], "structure_Å": "O1 0.00 0.00 0.90; Si2 -0.62 2.71 1.70; Mo(s) -1.51 1.17 -0.13; Mo(s) -0.72 -1.52 -0.12; Mo(s) 1.15 1.48 -0.08; Mo(s) 2.01 -1.12 -0.10; Mo(s) -2.34 3.76 0.08; Mo(s) 0.36 4.00 -0.16; O(l) 2.49 0.54 1.07; O(l) -2.08 -2.28 1.11; O(l) 0.65 5.60 1.07"}}, "doubts": ["The barrier to getting through the layer from the gas has no estimate here, and may be what limits this step.", "Some of these results are doubtful; see the notes after them."], "notes_on_the_results": {"doubts": ["On a rigid slab the saddle has no imaginary mode, so its lowest one is left out of the rates."]}, "run_times": ["a search for a fragment's layers with the learned potential PET-MAD (89 atoms): 1,288 s on 16 vCPUs (AMD EPYC).", "anneals by molecular dynamics, and relaxations with a learned potential, and not DFT (76 atoms): 125 s on one shared H100.", "relaxations with a learned potential, and not DFT (76 atoms): 2 s on one shared H100.", "rev-vdW-DF2 relaxation of a slab in our DFT code, 5 runs (76 atoms): 40 to 62 s each on 16 vCPUs (AMD EPYC).", "rev-vdW-DF2 single point on a slab in our DFT code, with a search for lower electronic states, 3 runs (76 to 78 atoms): 17 to 628 s each on 16 vCPUs (AMD EPYC, Intel Xeon).", "a search for a fragment's poses with the learned potential PET-MAD (66 atoms): 61 s on 16 vCPUs (AMD EPYC).", "a search for a step's saddles with the learned potential PET-MAD, 2 runs (66 to 78 atoms): 265 to 721 s each on 16 vCPUs (AMD EPYC).", "a search for a fragment's poses among spectators with the learned potential PET-MAD (78 atoms): 216 s on 16 vCPUs (Intel Xeon).", "rev-vdW-DF2 search for a saddle and its ends in our DFT code, with the learned potential PET-MAD choosing the steps (78 atoms): 963 s on 16 vCPUs (Intel Xeon).", "r²SCAN+rVV10 single point on a slab in our DFT code, with a search for lower electronic states, 2 runs (76 to 78 atoms): 117 to 243 s each on 16 vCPUs (AMD EPYC, Intel Xeon).", "optB88-vdW single point on a slab in our DFT code, with a search for lower electronic states, 2 runs (76 to 78 atoms): 35 to 39 s each on 16 vCPUs (AMD EPYC).", "RPBE single point on a slab in our DFT code, with a search for lower electronic states, 2 runs (76 to 78 atoms): 31 to 36 s each on 16 vCPUs (AMD EPYC).", "rev-vdW-DF2 force constants of an adsorbate by finite differences in our DFT code (78 atoms): 285 s on 16 vCPUs (Intel Xeon)."]}